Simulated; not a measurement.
{"formula": "SrYS2", "space_group": "R-3m", "property": "electric field gradients and quadrupole couplings", "method": {"name": "r²SCAN", "program": "dft", "known_error": "In our tests on 74 crystals, 83 quadrupole couplings of various elements lay typically 10% from the measured ones, and within 25% four times in five, though small ones can be far off."}, "notes": ["The gradients are for atoms at rest. Vzz is the tensor's principal value of largest size. A coupling is the size of eQVzz/h, for the isotope's tabulated quadrupole moment Q (Stone, IAEA, INDC(NDS)-0833, 2021)."], "caution": "Some of these results are doubtful; see the notes after them.", "values": {"sites": {"Sr": {"Vzz_1e21_V_per_m2": -1.81, "asymmetry": 0.0, "isotope": "87Sr", "quadrupole_coupling_size_MHz": 13.4, "highest_NQR_line_MHz": 2.23}, "Y": {"Vzz_1e21_V_per_m2": 0.53, "asymmetry": 0.0}, "S": {"Vzz_1e21_V_per_m2": -0.16, "asymmetry": 0.0, "Vzz_axis": "along c", "isotope": "33S", "quadrupole_coupling_size_MHz": 0.267, "highest_NQR_line_MHz": 0.134}}}, "structure": {"cell": {"a": 4.032, "c": 20.263}, "sites": [["Sr", "3a", 0, 0, 0], ["Y", "3b", 0, 0, 0.5], ["S", "6c", 0, 0, 0.2432]], "relaxed_in": "r²SCAN", "starting_structure": "a calculated one from the Alexandria database"}, "ground_state": {"method": "r²SCAN", "program": "dft", "energy_above_hull_meV_per_atom": 29, "magnetic_order": "none"}, "notes_on_the_results": {"notes": ["By Löwdin's projections, S's p orbital along the axis of Vzz holds 1.59 electrons, and the two across it 1.59 each on average. These counts move charge from anions to cations, so they compare only between sites with like neighbours, and to about 0.03 electron. In our tests an imbalance of under 0.2 electron followed the gradient poorly.", "At Sr and Y, a coarser mesh of k-points may change the gradient by up to a quarter, or by 0.04 × 10²¹ V/m² where it is small."]}, "run_times": {"this_property": ["r²SCAN single point with electric field gradients (4 atoms, 10,976 k-points): 14 s on 16 vCPUs (AMD EPYC).", "r²SCAN single point with electric field gradients (4 atoms, 4,000 k-points): 31 s on 4 vCPUs (AMD EPYC).", "r²SCAN single point (4 atoms, 2,704 k-points): 20 s on 4 vCPUs (AMD EPYC).", "Together these used 7.1 vCPU-minutes."]}}